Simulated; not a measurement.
{"formula": "MgCr2S4", "space_group": "P-3m1", "property": "magnetic ground state among collinear orders", "method": {"name": "r²SCAN+rVV10", "program": "dft", "known_error": "On insulators without a U in our tests, it told rightly whether a magnet has a net moment or is an antiferromagnet in 124 of 135, missed measured ordered moments by 0.4 μB on average, and gave an order to 9 of 22 that really have none. Its competing phases and elements may have used any of our builds. Put on one zero, their energies agreed within 0.13 meV per atom in nine of ten, but about one magnetic run in fifty ended in another state."}, "notes": ["The moments are spins alone, and a site's is that within a sphere whose radius is about 0.4 of its atom's shortest bond.", "A label such as S2 counts that element's sites, in the structure's order.", "Without a U, the gap in r²SCAN+rVV10 of a compound with moments on an open d shell can be several times too narrow."], "caution": "Some of these results are doubtful; see the notes after them.", "structure": {"cell": {"a": 3.493, "c": 11.562}, "sites": [["Mg", "1a", 0, 0, 0], ["Cr", "2c", 0, 0, 0.2682], ["S", "2d", "1/3", "2/3", 0.1348], ["S", "2d", "1/3", "2/3", 0.6281]], "relaxed_in": "r²SCAN+rVV10", "starting_structure": "a calculated one from the Materials Project"}, "values": {"magnetic_order": "ferromagnetic", "kind_of_order_is_decided_in_this_method": false, "net_moment_μB_per_formula_unit": 6.0, "magnetisation_T": 0.57, "site_moments_μB": {"Cr": 2.77, "S2": -0.12}, "list_of_orders": [{"order": "parallel spins", "energy_meV_per_magnetic_atom": 0}, {"order": "spins opposed in none of the Cr–Cr pairs at 3.49 Å, none at 5.36 Å and all at 6.20 Å", "energy_meV_per_magnetic_atom": 0.5}, {"order": "spins opposed in none of the Cr–Cr pairs at 3.49 Å, all at 5.36 Å and none at 6.20 Å", "energy_meV_per_magnetic_atom": 2.6}, {"order": "spins opposed in none of the Cr–Cr pairs at 3.49 Å, all at 5.36 Å and all at 6.20 Å", "energy_meV_per_magnetic_atom": 3.2}]}, "ground_state": {"method": "r²SCAN+rVV10", "program": "dft", "energy_above_hull_meV_per_atom": 89}, "notes_on_the_results": {"notes": ["By their coarse meshes of k-points, the list's energies can be several meV off.", "The crystal lies 89 meV per atom above another structure of this formula, one from the Materials Project in space group Fd-3m.", "The magnetic order is undecided, since the lowest states are too close to rank with confidence. One of them has opposed spins and no net moment, and the values are for another.", "This is the lowest state found from 11 collinear starts. The list's distances and energies, per Cr, are from rougher runs with fewer k-points, on the structure relaxed from parallel spins. With the full k-points, and relaxed only where that promised a gain, the best other state lies 0.5 meV per Cr higher. The gap depends on the order: in r²SCAN+rVV10 and on the same k-points, another state, with opposed spins and no net moment, has a gap that is 0.06 eV wider. In the rougher runs, an opposed order at +2.6 meV per Cr has a gap in r²SCAN+rVV10 that is 0.45 eV wider than parallel spins'. The list leaves out further states, from +43 up."]}}